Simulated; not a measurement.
{"series": "The resistance of the Σ3 (11 11 -1)/(115)[1-10] asymmetric tilt boundary in cubic conductors", "what_changes": "the conductor, and with it any crystal structure and the boundary's lowest form, such as which element lies on its plane", "about": "These values are gathered from the members' own records, and the series may have further members that aren't given here. A pair of members is compared in the methods that have both. The methods disagree on it if two put it in opposite orders, each by more than any stated margin, and it's otherwise too close to tell if one is within that margin. Signs are counted likewise. A percentage is null where the mean size is within the margin. Agreement between methods doesn't show that they're right.", "quantities": [{"quantity": "the specific resistance at 300 K, in fΩ m²", "methods_and_checks": [{"for": ["Cu (fcc)", "Al (fcc)", "Rh (fcc)"], "about": "Landauer transmission from plane-wave DFT, in r²SCAN, PBEsol and LAK (the meta-GGA of Lebeda, Aschebrock and Kümmel), across one flat, ordered boundary that r²SCAN relaxed from potentials' proposals. The resistance leaves out the perfect crystals' ballistic one. This method missed its lab check. As a share of what measured polycrystals show for each boundary crossed, which is itself uncertain by up to twofold, the median resistance of clean coincidence boundaries was about 90% in Al, 20% in Cu and 20% in Ni. Against less certain measurements it was about 50% in Au and 80% in Mo. Aluminium's coherent twin resisted 9 times as much as in its one measurement, in each of two programs. Earlier studies by this method missed too, as real boundaries in bulk metals resisted more than the calculated ones."}, {"for": ["Ir (fcc)"], "about": "Landauer transmission from plane-wave DFT, in r²SCAN, PBEsol, LAK (the meta-GGA of Lebeda, Aschebrock and Kümmel) and PBEsol+SOC (with spin–orbit coupling), across one flat, ordered boundary that r²SCAN relaxed from potentials' proposals. The resistance leaves out the perfect crystals' ballistic one. This method missed its lab check. As a share of what measured polycrystals show for each boundary crossed, which is itself uncertain by up to twofold, the median resistance of clean coincidence boundaries was about 90% in Al, 20% in Cu and 20% in Ni. Against less certain measurements it was about 50% in Au and 80% in Mo. Aluminium's coherent twin resisted 9 times as much as in its one measurement, in each of two programs. Earlier studies by this method missed too, as real boundaries in bulk metals resisted more than the calculated ones."}], "members": [{"member": "Cu (fcc)", "r²SCAN": 0.105, "PBEsol": 0.104, "LAK": 0.107}, {"member": "Al (fcc)", "r²SCAN": 0.245, "PBEsol": 0.224, "LAK": 0.249}, {"member": "Ir (fcc)", "note": "Its disturbed atoms lie in separate layers, or spread over more than 9 Å, so it may include a fault beside the named boundary, and its values are those of the whole.", "r²SCAN": 0.329, "PBEsol": 0.325, "LAK": 0.34, "PBEsol+SOC": 0.364}, {"member": "Rh (fcc)", "note": "Its disturbed atoms lie in separate layers, or spread over more than 9 Å, so it may include a fault beside the named boundary, and its values are those of the whole.", "r²SCAN": 0.249, "PBEsol": 0.256, "LAK": 0.237}], "agreement": {"margin": 0.02, "all methods": {"on_each_member's_sign": {"agree": 4, "disagree": 0}, "on_each_pair's_order": {"agree": 5, "disagree": 0, "too_close_to_tell": 1}}, "PBEsol against r²SCAN": {"on_each_member's_sign": {"agree": 4, "disagree": 0}, "on_each_pair's_order": {"agree": 5, "disagree": 0, "too_close_to_tell": 1}, "mean_difference": -0.00475, "mean_absolute_difference_as_percent_of_the_mean_size": 3.6, "mean_absolute_difference_in_changes_between_members_as_percent_of_their_mean_size": 12.9}, "LAK against r²SCAN": {"on_each_member's_sign": {"agree": 4, "disagree": 0}, "on_each_pair's_order": {"agree": 5, "disagree": 0, "too_close_to_tell": 1}, "mean_difference": 0.00125, "mean_absolute_difference_as_percent_of_the_mean_size": 3.1, "mean_absolute_difference_in_changes_between_members_as_percent_of_their_mean_size": 10.5}}}]}